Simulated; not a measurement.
{"formula": "Cs2PtVS4", "space_group": "Fddd", "property": "refractive index and optical absorption", "method": {"name": "r²SCAN+rVV10 by independent particles, moved to HSE06's gap, without excitons, local fields, phonons or spin–orbit coupling", "program": "dft", "known_error": "We have no test on magnets, and in our tests on 54 other crystals with direct gaps over 1.2 eV, it missed the refractive index measured below the gap by 3% on average."}, "notes": ["Spin–orbit coupling, which is left out, may change the gap and this spectrum.", "The onsets share the error of HSE06's gap. We have no test on such magnets, and in our tests on 44 magnetic insulators of 3d metals HSE06 missed the measured gap by 0.7 eV on average.", "Coordinates of k are in the reciprocal axes of the conventional cell.", "The remaining notes are on the crystal's structure and ground state.", "r²SCAN+rVV10 can choose the wrong magnetic order, or give one to a crystal that really has none."], "caution": "Some of these results are doubtful; see the notes after them.", "structure": {"origin_choice": 2, "cell": {"a": 5.573, "b": 14.037, "c": 23.251}, "sites": [["Cs", "16g", 0.125, 0.125, 0.3007], ["Pt", "8a", 0.125, 0.125, 0.125], ["V", "8b", 0.125, 0.125, 0.625], ["S", "32h", 0.1003, 0.2796, 0.8235]], "relaxed_in": "r²SCAN+rVV10", "starting_structure": "a calculated one from the Alexandria database"}, "values": {"refractive_index_at_long_wavelengths": 2.83, "electronic_permittivity": 8.03, "refractive_index_at_589_nm": 2.71, "refractive_index_at_589_nm_by_polarisation": {"along a": 3.24, "along b": 2.53, "along c": 2.28}, "birefringence_at_long_wavelengths": 0.53, "birefringence_at_589_nm": 0.962, "abbe_number": null, "onset_of_direct_absorption_at_1_per_μm_eV": 1.0, "onset_above_band_gap_eV": 0.19, "onset_of_direct_absorption_at_10_per_μm_eV": 1.14, "direct_absorption_at_589_nm_per_μm": 4.2, "efficiency_of_an_ideal_solar_cell_0.5_μm_thick_by_direct_absorption_percent": 21.5}, "ground_state": {"method": "r²SCAN+rVV10", "program": "dft", "energy_above_hull_meV_per_atom": 101, "magnetic_order": "antiferromagnetic"}, "notes_on_the_results": {"notes": ["Every transition is moved up by 0.78 eV, which makes the least direct gap 1.00 eV, as in HSE06. The band gap in HSE06 is 0.81 eV, and without phonons nothing is absorbed between the two.", "The transition across r²SCAN+rVV10's least direct gap, at the zone-boundary point k = (0, 0, 1), is weak: its Kane energy 2|p|²/m is 0.05 eV, as a mean over polarisations (0.15 along a, 0.00 along b and 0.00 along c). The first transition at that point whose mean Kane energy is 1 eV or more lies 2.35 eV higher.", "Some polarisation reaches 1 per μm at 1.00 eV, and at 1.11 eV all of them do, a spread of 0.10 eV. By axis, it is first reached at 1.00 eV along a, 1.09 eV along b and 1.11 eV along c.", "Up to 8 eV, the mean ε₂, smoothed by 0.1 eV, has peaks of 12 at 1.3 eV, 5.9 at 3.1 eV, 6.0 at 4.5 eV and 5.8 at 6.3 eV.", "Light of 589 nm lies above the direct gap, so the index there is the real part of a complex one, which we haven't tested and which can change fast with the wavelength. The mean index rises by 0.4071 from 656 to 486 nm, for an Abbe number of 4.2, which doesn't count, since the crystal absorbs at or near those wavelengths.", "Sunlight (AM1.5G) offers 53.9 mA/cm² above the band gap of 0.81 eV, of which a film 500 nm thick on a mirror, with no reflection at its front, absorbs 44.7 by direct transitions. With only the radiative loss of a perfect absorber with that gap, a film's efficiency would be 21.5%. That is as uncertain as the absorption near the edge.", "The shift exceeds the gap that it corrects, so the strength of the absorption near the edge is uncertain. Where that absorption is strong, the index is uncertain too, even at long wavelengths. In a magnet one shift for all transitions is crude, and those within an ion's own shell, which colour many such crystals, are missing. If p, d or f levels of Pt form a band edge, spin–orbit coupling mixes them, which can brighten a weak or forbidden transition, though not one that parity forbids, and can shrink the spread between polarisations.", "HSE06 can hold up moments and open a false gap in a compound of a 4d or 5d metal that is really a metal, as many ruthenates and molybdates are.", "The remaining notes are on the crystal's structure and ground state.", "In r²SCAN+rVV10, a gap as narrow as this crystal's is often half the real one, or less."]}, "run_times": {"this_property": ["HSE06 single point with band energies (16 atoms, 24 k-points, bands at 3 k-points, spin-polarised): 2.5 min on 16 vCPUs (Intel Xeon).", "HSE06 single point with band energies (16 atoms, 24 k-points, bands at 3 k-points, spin-polarised): 1.9 min on 32 vCPUs (Intel Xeon).", "PBEsol+U single point, 2 runs (16 atoms, 9 k-points, spin-polarised): 12 to 14 s each on 4 vCPUs (Intel Xeon).", "PBEsol+U search for the lowest filling of the orbitals (16 atoms, 9 k-points, spin-polarised, light settings): 42 s on 4 vCPUs (Intel Xeon).", "r²SCAN+rVV10 single point with independent-particle optics (16 atoms, 225 k-points, 174 bands, k·p interpolation between the k-points, spin-polarised): 4.3 min on 16 vCPUs (Intel Xeon).", "r²SCAN+rVV10 single point with independent-particle optics (16 atoms, 225 k-points, 1 k-point for the optics, 41 empty bands, spin-polarised): 3.7 min on 16 vCPUs (Intel Xeon).", "Together these used 3.9 vCPU-hours."]}}